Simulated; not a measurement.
{"formula": "Ti2TeSe3", "space_group": "Pm", "property": "electric field gradients and quadrupole couplings", "method": {"name": "r²SCAN+rVV10", "program": "dft", "known_error": "In our tests on 74 crystals, 83 quadrupole couplings of various elements lay typically 10% from the measured ones, and within 25% four times in five, though small ones can be far off."}, "notes": ["The gradients are for atoms at rest. Vzz is the tensor's principal value of largest size. A coupling is the size of eQVzz/h, for the isotope's tabulated quadrupole moment Q (Stone, IAEA, INDC(NDS)-0833, 2021). A site's number counts its element's sites in the structure's order.", "Spin–orbit coupling is left out, which can move the gradients at and beside Te. In our tests it moved some heavy elements' by next to nothing, and Bi's in Bi₂Se₃ by over half."], "caution": "Some of these results are doubtful; see the notes after them.", "structure": {"cell": {"a": 6.242, "b": 3.584, "c": 6.321, "beta": 89.86}, "sites": [["Ti", "1a", 0, 0, 0], ["Ti", "1b", 0.4856, 0.5, 0.0051], ["Te", "1a", 0.6609, 0, 0.7164], ["Se", "1a", 0.3255, 0, 0.2386], ["Se", "1b", 0.1596, 0.5, 0.7578], ["Se", "1b", 0.8238, 0.5, 0.2288]], "relaxed_in": "r²SCAN+rVV10", "starting_structure": "a calculated one from the Open Quantum Materials Database"}, "values": {"sites": {"Ti1": {"Vzz_1e21_V_per_m2": -2.03, "asymmetry": 0.41, "Vzz_axis": "along c", "isotope": "49Ti", "quadrupole_coupling_size_MHz": 12.1, "highest_NQR_line_MHz": 2.55}, "Ti2": {"Vzz_1e21_V_per_m2": -2.52, "asymmetry": 0.22, "Vzz_axis": "along c", "isotope": "49Ti", "quadrupole_coupling_size_MHz": 15.0, "highest_NQR_line_MHz": 3.21}, "Te": {"Vzz_1e21_V_per_m2": -15.7, "asymmetry": 0.94}, "Se1": {"Vzz_1e21_V_per_m2": -1.0, "asymmetry": 0.23}, "Se2": {"Vzz_1e21_V_per_m2": -6.53, "asymmetry": 0.67}, "Se3": {"Vzz_1e21_V_per_m2": -1.63, "asymmetry": 0.83}}}, "ground_state": {"method": "r²SCAN+rVV10", "program": "dft", "energy_above_hull_meV_per_atom": 4, "magnetic_order": "none"}, "notes_on_the_results": {"notes": ["At Te, Se1, Se2 and Se3, a coarser mesh of k-points may change the gradient by up to a quarter, or by 0.04 × 10²¹ V/m² where it is small.", "Where the asymmetry is near 1, Vzz's sign and axis say little."]}, "run_times": {"this_property": ["r²SCAN+rVV10 single point with electric field gradients, 2 runs (6 atoms): 20 s (1,274 k-points) and 44 s (2,800 k-points) on 16 vCPUs (AMD EPYC)."]}}